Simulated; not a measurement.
{"formula": "Na3Nd2YTe6", "space_group": "C2/m", "property": "band gap", "method": {"name": "HSE06, without phonons or spin–orbit coupling, but for the values that name the coupling", "program": "our DFT code", "known_error": "In our tests on six semiconductors with 4f electrons in the core, HSE06's gap was narrower than the measured one, mostly an edge of absorption, by 0.35 eV on average and by up to 0.6."}, "notes": ["HSE06's band edges were sought on its k-mesh, at points where the ground state's bands lie at or near their edges, and where its own levels pointed to a narrower gap. So a place that symmetry doesn't fix is usually taken from those bands, and is only rough.", "Real 4f levels can lie within the gap, and absorb light below it.", "Coordinates of k are in the reciprocal axes of the conventional cell.", "The remaining notes are on the crystal's structure and ground state.", "Nd is calculated as trivalent, with its 4f electrons held in the core, so their moment and levels are left out. Its PAW file is pslibrary's, regenerated with an added f projector that was set by agreement with VASP.", "The ground state's values with spin–orbit coupling are our DFT code's without it, plus the changes that VASP finds in r²SCAN, since our DFT code can't add it with our PAW files that hold 4f electrons in the core."], "caution": "The crystal's structure or ground state is in some doubt; see the notes after the results.", "values": {"band_gap_eV": 1.74, "gap_type": "indirect", "valence_top_at": "Γ", "conduction_bottom_at": "zone-boundary point k = (0, 1, 0)", "least_direct_gap_eV": 2.32, "least_direct_gap_at": "near k = (0, 0.78, 0)", "band_gap_with_spin_orbit_eV": 1.45, "least_direct_gap_with_spin_orbit_eV": 2.21}, "structure": {"cell": {"a": 7.755, "b": 13.431, "c": 7.872, "beta": 109.19}, "sites": [["Na", "2a", 0, 0, 0], ["Na", "4g", 0, 0.3311, 0], ["Nd", "4h", 0, 0.1664, 0.5], ["Y", "2d", 0, 0.5, 0.5], ["Te", "4i", 0.2543, 0, 0.7406], ["Te", "8j", 0.2433, 0.3369, 0.7407]], "relaxed_in": "r²SCAN+rVV10", "starting_structure": "a calculated one from the Alexandria database"}, "ground_state": {"method": "r²SCAN+rVV10", "program": "our DFT code", "energy_above_hull_meV_per_atom": 2, "band_gap_eV": 1.4, "band_gap_with_spin_orbit_eV": 1.11, "magnetic_order_without_4f_moments": "none"}, "notes_on_the_results": {"notes": ["The gap with spin–orbit coupling is HSE06's, less the 0.29 eV that the coupling takes from the gap in VASP's r²SCAN on this structure. That is only an estimate, and may be too wide, since VASP's band edges weren't searched for. The least direct gap with it is estimated in the same way. The coupling can't be added in our DFT code, since our PAW files with 4f electrons in the core are only scalar-relativistic.", "The remaining notes are on the crystal's structure and ground state.", "The ground state's band edges weren't searched for again with spin–orbit coupling, so its gap with that may be too wide."]}, "run_times": {"this_property": ["Our DFT code, HSE06 single point with band energies (12 atoms, 36 k-points, bands at 5 k-points): 3.2 min on 16 vCPUs (Intel Xeon)."]}}